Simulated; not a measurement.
{"formula": "CaWO4", "space_group": "I4_1/a", "property": "the elastic constants, and the bulk, shear and Young's moduli", "method": {"name": "small strains, starting from the crystal as relaxed in optB86b-vdW", "program": "VASP 6.6.1", "run_in": "optB86b-vdW", "as_run": ["VASP strained the relaxed crystal, in optB86b-vdW."], "in_general": "The cell is strained slightly along each independent direction, its atoms are relaxed, and the elastic constants are read from the stresses, in the ground state's own method and magnetic order. The moduli are Hill's means for a dense polycrystal at 0 K. They say how a perfect crystal gives at first, and nothing of when it yields or breaks. Our DFT code, VASP or ABINIT gives the forces and stresses, and our own scripts fit the constants to them. Outside our DFT code they also relax the atoms, and they correct VASP's stress for its cutoff."}, "notes": ["VASP strained the relaxed crystal, in optB86b-vdW."], "values": {"bulk_modulus_in_GPa": 82, "shear_modulus_in_GPa": 36, "Young's_modulus_in_GPa": 94}, "structure": {"origin_choice": 2, "cell": {"a": 5.241, "c": 11.344}, "sites": [["Ca", "4a", 0, 0.25, 0.125], ["W", "4b", 0, 0.25, 0.625], ["O", "16f", 0.1548, 0.0071, 0.7115]], "relaxed_in": "optB86b-vdW", "starting_structure": "a measured one from the Crystallography Open Database"}, "notes_on_the_results": {"notes": ["Elastic constants in GPa (atoms relaxed under strains of about 1%, x along a and y in the plane of a and b): C₁₁ = 148, C₁₂ = 66.4, C₁₃ = 46.8, C₃₃ = 130, C₄₄ = 32.3, C₆₆ = 38.7, C₁₆ = −19.9.", "A polycrystal, by Hill's mean: bulk modulus 82.3 GPa, shear modulus 35.8 GPa, Young's modulus 93.8 GPa, Poisson's ratio 0.31."]}, "run_times": {"this_calculation": ["The learned potential PET-OMat, finite-difference Hessian to precondition DFT's relaxation, 5 runs (12 atoms): 11 to 16 s each on 4 vCPUs (AMD EPYC), summing to 69 s.", "VASP, optB86b-vdW relaxation in a fixed cell for the elastic constants, 5 runs (12 atoms, 128 k-points): from 2.4 min (2 steps) to 9.2 min (4 steps) on 16 vCPUs, summing to 32 min.", "Together these used 8.7 vCPU-hours."]}}